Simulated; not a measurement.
{"formula": "ScSi2", "space_group": "I4_1/amd", "property": "relaxed structure and formation energy", "method": {"name": "r²SCAN", "program": "dft", "known_error": "On alloys and other crystals with few anions or none in our tests, it missed measured formation enthalpies by 0.05 eV per atom and volumes by 1.5% on average. Its competing phases and elements may have used one too. Put on one zero, their energies agreed within 0.13 meV per atom in nine of ten, but about one magnetic run in fifty ended in another state."}, "notes": ["A learned potential took the relaxation's first steps, and DFT finished it. No distortion of lower symmetry was looked for, except any that an order of spins or orbitals brings, so the crystal may be unstable against one.", "The hull is built from a list of measured and predicted phases of these elements, in the same method. Most of those were relaxed by a learned potential and then loosely by DFT, which in a few left the potential's cell as it was.", "In our tests the cohesive energies of 22 transition metals missed by 0.4 eV per atom on average, and a compound carries its elements' errors in proportion.", "The states at the Fermi level are averaged over about 0.1 eV.", "A label such as Si1 counts that element's sites, in the structure's order.", "The formation energy is relative to hcp Sc (ferromagnetic in r²SCAN, unlike the real metal; the moments lower it by about 40 meV per atom) and diamond Si."], "values": {"formation_energy_eV_per_atom": -0.504, "energy_above_hull_meV_per_atom": 76, "cohesive_energy_eV_per_atom": 4.96, "band_gap_eV": 0.0, "states_at_fermi_level_per_eV_per_atom": 0.4, "unenhanced_sommerfeld_coefficient_mJ_per_K2_per_mol_of_atoms": 0.95, "density_g_per_cm3": 3.32, "volume_Å3_per_atom": 16.88, "magnetic_order": "none", "dimensions_of_bonding": 3, "is_polar": false, "nearest_neighbours_Å": {"Si–Si": 2.36, "Sc–Si": 2.73}, "neighbours": {"Sc": "10 Si (4 at 2.73, 4 at 2.85 and 2 at 2.93 Å) and 6 Sc (2 at 3.59 and 4 at 3.70 Å)", "Si1": "4 Si at 2.61 Å and 4 Sc at 2.85 Å", "Si2": "4 Si at 2.61 Å and 4 Sc at 2.85 Å", "Si3": "2 Si at 2.36 Å (103° apart) and 6 Sc (4 at 2.73 and 2 at 2.93 Å)"}, "lowest_mixture_of_other_formulas": [{"formula": "ScSi", "space_group": "Cmcm", "share_of_atoms": 0.667, "formation_energy_eV_per_atom": -0.87, "structure_is_from": "the Materials Project"}, {"formula": "Si", "share_of_atoms": 0.333}], "energy_above_that_mixture_meV_per_atom": 76}, "measured": ["Measured on ScSi2 (P6/mmm): volume 15.02 Å³/atom (diffraction)."], "structure": {"origin_choice": 2, "cell": {"a": 3.695, "c": 29.663}, "sites": [["Sc", "8e", 0, 0.25, 0.0519], ["Si", "4a", 0, 0.75, 0.125], ["Si", "4b", 0, 0.25, 0.375], ["Si", "8e", 0, 0.25, 0.2253]], "relaxed_in": "r²SCAN", "before_relaxation": {"source": "a calculated one from the Alexandria database", "space_group": "I4_1/amd", "origin_choice": 2, "cell": {"a": 3.717, "c": 29.123}, "sites": [["Sc", "8e", 0, 0.25, 0.0513], ["Si", "4a", 0, 0.75, 0.125], ["Si", "4b", 0, 0.25, 0.375], ["Si", "8e", 0, 0.25, 0.2239]]}}, "notes_on_the_results": {"notes": ["Another structure of this formula, one built by analogy with a form of ScGe₂, in space group Cmcm, lies 1 meV per atom below the crystal, which counts as a tie, and has nearly the same volume.", "The relaxed crystal is itself among the listed phases, one built by analogy with a form of ScSn₂.", "No lower state came from starting with parallel spins."]}, "run_times": {"relaxation_and_ground_state": ["The learned potential PET-MAD, first guess at the structure, which DFT may not use (12 atoms): 10 s on 4 vCPUs (Intel Xeon).", "r²SCAN single point, 5 runs (12 atoms): from 8 s (49 k-points, spin-polarised) to 24 s (200 k-points, spin-polarised, light settings) on 4 vCPUs, summing to 77 s.", "r²SCAN relaxation (12 atoms, 200 k-points, 5 steps): 4 s on 16 vCPUs (AMD EPYC).", "r²SCAN single point with band energies (12 atoms, 256 k-points, bands at 151 k-points): 8 s on 16 vCPUs (AMD EPYC).", "Together these used 9.0 vCPU-minutes."]}}